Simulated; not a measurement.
{"formula": "YCo2Ga3", "space_group": "Cmcm", "property": "plasma frequency and Fermi velocity", "method": {"name": "r²SCAN", "program": "The DFT code and BoltzTraP2 26.3.1", "known_error": "In our tests on 28 metals, its plasma frequencies missed the measured ones by 13% in the median and were mostly too high, most of all in the magnets Fe and FeSn, at 1.7 and 2.6 times the measured."}, "notes": ["BoltzTraP2 interpolated the bands from 200 irreducible k-points. The sums over the Fermi surface are at 300 K, without spin–orbit coupling. The plasma frequency is Drude's, unscreened. All electrons are taken to have one mean free path λ, which isn't calculated. Correlations that make electrons heavier are left out.", "These are the figures of the magnetic order that is given, and can change much with that order.", "The remaining notes are on the crystal's structure and ground state.", "r²SCAN puts the magnetic metals Cr, Fe and Co too low in energy beside many of their compounds, so one that has been made can seem unstable, most of all where that element is among its competing phases.", "r²SCAN can give a metal moments that are too large, or that the real one lacks, and can choose the wrong order."], "values": {"plasma_frequency_eV": 2.74, "rms_fermi_velocity_1e5_m_per_s": 2.94, "resistivity_times_mean_free_path_1e-16_ohm_m2": 20.3, "lowest_plasma_frequency_eV": 2.63, "highest_plasma_frequency_eV": 2.83, "resistivity_times_mean_free_path_along_best_axis_1e-16_ohm_m2": 17.6, "resistivity_times_mean_free_path_along_worst_axis_1e-16_ohm_m2": 24.4}, "structure": {"cell": {"a": 9.203, "b": 7.694, "c": 5.293}, "sites": [["Y", "4c", 0, 0.1483, 0.25], ["Co", "8e", 0.2831, 0, 0], ["Ga", "4c", 0, 0.5323, 0.25], ["Ga", "8g", 0.1804, 0.7802, 0.25]], "relaxed_in": "r²SCAN", "starting_structure": "a calculated one from the Open Quantum Materials Database"}, "ground_state": {"method": "r²SCAN", "program": "dft", "energy_above_hull_meV_per_atom": 53, "magnetic_order": "antiferromagnetic"}, "notes_on_the_results": {"notes": ["The plasma frequency is 2.83 eV along b, 2.74 along c and 2.63 along a, with a root mean square of 2.74. On their own k-mesh, these sums have 0.52 states per eV and atom at the Fermi level.", "The resistivity times λ is 17.6 × 10⁻¹⁶ Ω m² along b, 19.9 along c and 24.4 along a, with a harmonic mean of 20.3."]}, "run_times": {"this_property": ["r²SCAN single point with band energies, 3 runs (12 atoms, 490 k-points, spin-polarised): from 35 s (bands at 200 k-points) to 97 s (bands at 320 k-points) on 16 vCPUs (AMD EPYC), summing to 3.1 min.", "BoltzTraP2, band interpolation and Boltzmann transport, 2 runs (12 atoms, 10 bands): 5 s (80 irreducible k-points) and 5 s (200 irreducible k-points) on 4 vCPUs (AMD EPYC).", "Together these used 50 vCPU-minutes."]}}